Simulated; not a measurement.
{"formula": "BaIn2P2", "space_group": "R-3m", "property": "refractive index and optical absorption", "method": {"name": "r²SCAN+rVV10 by independent particles, moved to HSE06's gap, without excitons, local fields, phonons or spin–orbit coupling", "program": "dft", "known_error": "In our tests on 54 crystals with direct gaps over 1.2 eV, it missed the refractive index measured below the gap by 3% on average, while Abbe numbers were about a quarter too high, and absorption near the edge was often only half the measured."}, "notes": ["Coordinates of k are in the reciprocal axes of the conventional cell."], "caution": "Some of these results are doubtful; see the notes after them.", "values": {"refractive_index_at_long_wavelengths": 3.3, "electronic_permittivity": 10.9, "refractive_index_at_589_nm": 4.01, "refractive_index_at_589_nm_by_polarisation": {"across c": 3.85, "along c": 4.35}, "birefringence_at_long_wavelengths": 0.262, "birefringence_at_589_nm": 0.503, "abbe_number": null, "onset_of_direct_absorption_at_1_per_μm_eV": 1.0, "onset_above_band_gap_eV": 0.3, "onset_of_direct_absorption_at_10_per_μm_eV": 2.04, "direct_absorption_at_589_nm_per_μm": 11, "efficiency_of_an_ideal_solar_cell_0.5_μm_thick_by_direct_absorption_percent": 18.8}, "structure": {"cell": {"a": 4.183, "c": 27.466}, "sites": [["Ba", "3a", 0, 0, 0], ["In", "6c", 0, 0, 0.4495], ["P", "6c", 0, 0, 0.2567]], "relaxed_in": "r²SCAN+rVV10", "starting_structure": "a calculated one from the Alexandria database"}, "ground_state": {"method": "r²SCAN+rVV10", "program": "dft", "energy_above_hull_meV_per_atom": 7, "magnetic_order": "none"}, "notes_on_the_results": {"notes": ["Every transition is moved up by 0.23 eV, which makes the least direct gap 0.70 eV, as in HSE06. That is also its band gap.", "The transition across r²SCAN+rVV10's least direct gap, at the zone-boundary point k = (0, 0, 1.5), is allowed: its Kane energy 2|p|²/m is 2.62 eV, as a mean over polarisations (0.00 across c and 7.9 along c).", "Some polarisation reaches 1 per μm at 0.73 eV, and at 1.54 eV all of them do, a spread of 0.81 eV. By axis, it is first reached at 1.54 eV across c and 0.73 eV along c.", "Up to 8 eV, the mean ε₂, smoothed by 0.1 eV, has peaks of 17 at 3.4 eV and 15 at 5.0 eV.", "Light of 589 nm lies above the direct gap, so the index there is the real part of a complex one, which we haven't tested and which can change fast with the wavelength. The mean index rises by 0.2828 from 656 to 486 nm, for an Abbe number of 10.6, which doesn't count, since the crystal absorbs at or near those wavelengths.", "Sunlight (AM1.5G) offers 60.6 mA/cm² above the band gap of 0.70 eV, of which a film 500 nm thick on a mirror, with no reflection at its front, absorbs 48.6. With only the radiative loss of a perfect absorber with that gap, a film's efficiency would be 18.8%.", "The onsets share the error of HSE06's gap. In our tests on 27 semiconductors to which it gave under 1 eV, HSE06 missed the measured gap by 0.2 eV on average.", "The remaining notes are on the crystal's structure and ground state.", "The crystal lies 7 meV per atom above another structure of this formula, a measured one (COD 2017325) in space group P2_1/m.", "In r²SCAN+rVV10, a gap as narrow as this crystal's is often half the real one, or less."]}, "run_times": {"this_property": ["HSE06 single point with band energies (5 atoms, 121 k-points, bands at 3 k-points): 15 s on 16 vCPUs (Intel Xeon).", "r²SCAN+rVV10 single point with independent-particle optics (5 atoms, 338 k-points, 169-point k-mesh for the optics, 54 bands, k·p interpolation between the k-points): 15 s on 4 vCPUs (AMD EPYC).", "r²SCAN+rVV10 single point with independent-particle optics (5 atoms, 338 k-points, 1 k-point for the optics, 13 empty bands): 11 s on 4 vCPUs (AMD EPYC).", "Together these used 5.7 vCPU-minutes."]}}